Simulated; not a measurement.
{"step": "C• + H₂ → C–H + H", "site": "a dangling bond on C, backed by three Si", "place": "0.8 Å into the 4H-SiC from interface 2, the C face, (000-1), of 4H-SiC under SiO₂", "stack": "SiO₂ on the polar faces of 4H-SiC (model 4)", "series": ["the step X• + H₂ → X–H + H (X is the site's own atom), at the dangling bonds in a stack of SiO₂ on the polar faces of 4H-SiC (model 4)"], "model": "The clean cell has 280 atoms and is 11.1 × 11.1 Å in the plane. It repeats 15 Å of 4H-SiC and 11 Å of amorphous SiO₂, with no vacuum. In the plane the 4H-SiC has r²SCAN's lattice constant (a = 3.078 Å). The film is one small, fully bonded network of about 2.3 g/cm³, which stands in for the glass. Interface 1 has 11 Si–O bonds to the film, with one C adatom on a hollow between three Si (the H3 site) and one C atom on a Si site of the top plane. Interface 2 has six C–Si and three C–O bonds to the film. The cell is one of 48 networks that were annealed by switching bonds under a model of springs, with eight H atoms on chosen sorts of site. The learned potential PET-MAD relaxed the lowest, and r²SCAN chose among eight for a low energy, a clean gap, a small field in the channel and a usual density. The cell was aged until 47 anneals and pushes with PET-MAD proposed nothing that r²SCAN put 0.01 eV lower. r²SCAN then relaxed its atoms and its period. A real interface has many local structures, and this is only one.", "method": "Plane-wave PAW DFT in our DFT code, with waves that fade out about a cutoff of 510 eV and end at 561, the one k-point (¼, ¼, ¼) and 0.01 eV of Gaussian smearing. A model of springs sketched routes for this step, with its possible partners and the sides from which they meet. PET-MAD and another learned potential followed those, and proposed 3 routes. The meta-GGA r²SCAN took a single point at each one's top, and relaxed the ends of the lowest 2, with all atoms free in a fixed lattice. It ran a climbing-image nudged elastic band of five inner images on 1 of them. The screened hybrid HSE06 then relaxed that route's ends and band again. The values in the double range-separated hybrid HISS and the long-range corrected hybrid LC-ωPBE are single points on HSE06's structures. The values in r²SCAN+rVV10 and the GGA RPBE are single points on r²SCAN's structures. The periodic images of each stage's fitted dipole are removed by this study's own model of layered dielectrics. Every functional's start, top and end were solved with a search for lower electronic states. This is one step at one site of one model, and another mechanism can be lower. The energies have no vibrations, tunnelling or temperature.", "known_errors": "Against 10 measured activation energies of H₂'s reaction with dangling bonds and of the H's loss, with zero-point terms, HSE06 was 0.35 eV off on average (16% of their size). That missed our marks, but beat predicting no change between like cases. The others' mean misses were: HISS 0.36 eV (17%), r²SCAN 0.39 eV (18%). At the Si and Ge of a channel, its barriers counted from H₂ in the gas were on average 0.33 eV too low (21%), and its energies to free an H atom 0.48 eV too high (18%). Some of the measured barriers count from H₂ dissolved in the oxide, which could move that first error by 0.1 eV (6%) either way. Those are all in Si, SiGe, SiC or SiO₂, and no other material's, passivant's or step's energy was checked. In 162 cases drawn at random, a wider search from another seed found a top over 0.1 eV lower in r²SCAN for 11, by up to 1.05 eV (65% of its barrier). In 124 cases, VASP's r²SCAN barrier on the same structures differed by 0.01 eV on average (0.9%). A site alone was relaxed once from the clean stack's structure, with no search for lower forms. ", "conventions": "The reaction energy is the end's less the start's. Each is this route's own local minimum, with the reactants or the products side by side, and their lowest form can lie well under it. Atoms keep their numbers in the clean stack, but for added ones and the site's own H, which follow those, and z runs across the layers. Each near atom is given in one periodic image, so a bond may cross the cell's edge. An IAO charge is an atom's charge in our DFT code's intrinsic atomic orbitals.", "bonds_in_HSE06": {"broken": ["H281–H282"], "formed": ["C11–H281"]}, "barrier_eV": {"HSE06": 0.39, "HISS": 0.5, "LC-ωPBE": 0.47, "r²SCAN": 0.41, "r²SCAN+rVV10": 0.41, "RPBE": 0.38}, "reverse_barrier_eV": {"HSE06": 0.36, "HISS": 0.47, "LC-ωPBE": 0.53, "r²SCAN": 0.3, "r²SCAN+rVV10": 0.31, "RPBE": 0.2}, "reaction_energy_eV": {"HSE06": 0.03, "HISS": 0.02, "LC-ωPBE": -0.06, "r²SCAN": 0.12, "r²SCAN+rVV10": 0.1, "RPBE": 0.18}, "eV over the neutral dangling bond alone and H₂ in the gas": {"start": {"HSE06": 0.26, "HISS": 0.21, "LC-ωPBE": 0.25, "r²SCAN": 0.19, "r²SCAN+rVV10": 0.07, "RPBE": 0.54}, "top": {"HSE06": 0.65, "HISS": 0.71, "LC-ωPBE": 0.72, "r²SCAN": 0.6, "r²SCAN+rVV10": 0.48, "RPBE": 0.92}, "end": {"HSE06": 0.29, "HISS": 0.23, "LC-ωPBE": 0.19, "r²SCAN": 0.3, "r²SCAN+rVV10": 0.17, "RPBE": 0.72}}, "eV over the neutral passivated site alone and a free H atom": {"start": {"HSE06": 0.16, "HISS": 0.14, "LC-ωPBE": 0.24, "r²SCAN": -0.1, "r²SCAN+rVV10": -0.17, "RPBE": 0.16}, "top": {"HSE06": 0.55, "HISS": 0.64, "LC-ωPBE": 0.71, "r²SCAN": 0.31, "r²SCAN+rVV10": 0.23, "RPBE": 0.54}, "end": {"HSE06": 0.18, "HISS": 0.16, "LC-ωPBE": 0.18, "r²SCAN": 0.01, "r²SCAN+rVV10": -0.08, "RPBE": 0.34}}, "reaction_energy_between_the_separated_parts_eV": {"HSE06": 0.1, "HISS": 0.07, "LC-ωPBE": 0.01, "r²SCAN": 0.29, "r²SCAN+rVV10": 0.25, "RPBE": 0.37}, "agreement_of_the_functionals": {"spread_of_the_barrier": "0.12 eV, or 31% of HSE06's barrier", "all_give_the_reaction_energy_one_sign": false}, "paths": {"HSE06": {"distance_along_it_angstrom": [0.0, 0.64, 0.97, 1.42, 1.93, 2.54, 3.09], "uncorrected_energy_eV": [0.0, 0.05, 0.08, 0.17, 0.39, 0.08, 0.03], "lengths_angstrom": {"C11–H281": [2.68, 2.26, 2.13, 1.87, 1.35, 1.1, 1.09], "H281–H282": [0.74, 0.74, 0.74, 0.76, 0.93, 1.72, 2.09]}}, "r²SCAN": {"distance_along_it_angstrom": [0.0, 0.63, 1.29, 1.88, 2.27, 2.68, 3.03], "uncorrected_energy_eV": [0.0, 0.05, 0.15, 0.41, 0.22, 0.14, 0.12], "lengths_angstrom": {"C11–H281": [2.67, 2.26, 1.92, 1.34, 1.11, 1.1, 1.1], "H281–H282": [0.74, 0.74, 0.75, 0.94, 1.46, 1.8, 2.07]}}}, "hydrogen's_vibrations_in_r²SCAN": {"moving_atoms_with_all_others_held": ["H281", "H282"], "harmonic_modes_per_cm": {"start": [301, 343, 453, 476, 511, 4402], "top": ["1158i", 384, 521, 987, 1081, 1449], "end": [324, 342, 433, 906, 936, 2930], "H₂ in the gas": [4437]}, "zero_point_energy_to_add_eV": {"barrier": {"H": -0.128, "D": -0.09}, "top_over_H₂_in_the_gas": {"H": 0.0, "D": 0.0}, "reverse_barrier": {"H": -0.09, "D": -0.064}, "reaction_energy": {"H": -0.038, "D": -0.027}}}, "rates": {"about": "Estimates as (kT/h) exp(−barrier/kT), with any zero-point term above, and with no entropy or tunnelling. They are for atoms that already lie as at that end, so the supply of a reactant isn't in them. A barrier under 0.15 eV has none, nor has a path with no top between its ends, or an end that is held or that lies over a dip. The isotope ratio is from the harmonic partition functions of the modes above. An error of 0.1 eV is a factor of 18 at 125 °C, and of 6 at 400 °C.", "forward at 125 °C": {"log10_per_second": {"HSE06": 9.6, "HISS": 8.2, "LC-ωPBE": 8.6, "r²SCAN": 9.3, "r²SCAN+rVV10": 9.3, "RPBE": 9.7}, "spread_in_decades": 1.5, "rate_over_that_with_D_for_every_moving_H": 4.5}, "forward at 400 °C": {"log10_per_second": {"HSE06": 11.2, "HISS": 10.4, "LC-ωPBE": 10.6, "r²SCAN": 11.0, "r²SCAN+rVV10": 11.0, "RPBE": 11.3}, "spread_in_decades": 0.9, "rate_over_that_with_D_for_every_moving_H": 2.9}, "reverse at 125 °C": {"log10_per_second": {"HSE06": 9.5, "HISS": 8.1, "LC-ωPBE": 7.3, "r²SCAN": 10.3, "r²SCAN+rVV10": 10.1}, "spread_in_decades": 3.0, "rate_over_that_with_D_for_every_moving_H": 2.8}, "reverse at 400 °C": {"log10_per_second": {"HSE06": 11.1, "HISS": 10.3, "LC-ωPBE": 9.9, "r²SCAN": 11.6, "r²SCAN+rVV10": 11.5}, "spread_in_decades": 1.7, "rate_over_that_with_D_for_every_moving_H": 2.0}}, "electrons_in_HSE06": {"gap of 4H-SiC, eV": 3.13, "start": {"iao_charges": {"H281": 0.01, "H282": 0.0, "C11": -0.84}, "hirshfeld_spins": {"C11": 0.59}, "localised orbitals over the valence edge of 4H-SiC": [{"eV": 2.22, "spin": "down", "filling": 0.0, "largest_shares": {"C11": 0.53}}]}, "top": {"iao_charges": {"H281": 0.08, "H282": 0.04, "C11": -0.93}, "hirshfeld_spins": {"H282": 0.34, "C11": 0.32, "H281": 0.08}, "localised orbitals over the valence edge of 4H-SiC": [{"eV": 0.03, "spin": "up", "filling": 1.0, "largest_shares": {"C11": 0.28, "H282": 0.27, "H281": 0.09, "C42": 0.04}}, {"eV": 2.8, "spin": "down", "filling": 0.0, "largest_shares": {"H282": 0.32, "C11": 0.27, "H281": 0.09}}]}, "end": {"iao_charges": {"H281": 0.2, "H282": 0.01, "C11": -1.0}, "hirshfeld_spins": {"H282": 0.73}, "localised orbitals over the valence edge of 4H-SiC": [{"eV": 4.39, "spin": "down", "filling": 0.0, "largest_shares": {"H282": 0.25}}]}}, "ends_in_HSE06": {"start": [{"atom": "H281", "bonds_angstrom": {"H282": 0.743}}, {"atom": "H282", "bonds_angstrom": {"H281": 0.743}}, {"atom": "C11", "bonds_angstrom": {"Si27": 1.832, "Si23": 1.838, "Si24": 1.84}, "bond_angles_degrees": [112.9, 115.4, 116.2]}], "end": [{"atom": "H281", "bonds_angstrom": {"C11": 1.094}}, {"atom": "H282", "bonds_angstrom": {}}, {"atom": "C11", "bonds_angstrom": {"H281": 1.094, "Si27": 1.856, "Si23": 1.862, "Si24": 1.87}, "bond_angles_degrees": [106.2, 108.6, 108.7, 109.9, 111.2, 112.2]}]}, "near_atoms_in_HSE06_angstrom": {"start": {"H282": [0.32, -1.02, -0.17], "H281": [-0.01, -0.36, -0.2], "C11": [0.21, 0.67, 2.26], "O257": [2.05, 0.79, -1.23], "O239": [-2.1, -0.67, -1.32], "O242": [0.01, 2.38, -0.58], "H188": [-1.91, -1.54, 0.95], "O220": [-2.17, 1.69, 0.67], "Si23": [-0.21, -1.08, 2.6], "Si210": [1.61, 2.33, -0.83], "O275": [1.12, -2.8, 0.67], "Si213": [-1.17, 2.98, 0.34], "C8": [1.07, -2.37, 2.06], "Si197": [2.87, -0.5, -1.84], "Si27": [1.93, 1.17, 2.65], "Si24": [-1.03, 1.91, 2.81], "O221": [-0.89, -3.09, -1.65], "O258": [1.92, -1.45, -2.73], "C6": [-2.67, 1.48, 2.04], "C12": [-0.67, 3.59, 2.02], "C38": [-0.2, -1.06, 4.52], "C42": [1.93, 1.19, 4.54], "C39": [-1.05, 1.92, 4.64], "Si56": [0.23, 0.67, 5.16]}, "top, those over 0.1 Å from the start": {"H282": [0.0, 0.0, 0.0], "H281": [0.11, 0.38, 0.84], "C11": [0.21, 0.64, 2.15]}, "end, those over 0.1 Å from the start": {"H282": [0.22, -0.84, -0.42], "H281": [0.15, 0.68, 1.01], "C11": [0.21, 0.67, 2.1]}}, "run_times": ["r²SCAN relaxation in our DFT code (280 atoms): 35 s on 16 vCPUs (AMD EPYC).", "r²SCAN single point with a search for lower states in our DFT code, 5 runs (279 to 281 atoms): 114 to 486 s each on 16 vCPUs (AMD EPYC, Intel Xeon).", "sketches of the reaction's routes from a model of springs: 2 s on 2 vCPUs (AMD EPYC).", "searches for saddles and their ends with a learned potential, and not DFT (281 atoms): 29 s on one shared H100.", "r²SCAN single point in our DFT code, 3 runs (281 atoms): 48 to 98 s each on 16 vCPUs (AMD EPYC, Intel Xeon 6975P-C).", "r²SCAN relaxation of a reaction's end in our DFT code, 5 runs (279 to 281 atoms): 127 to 335 s each on 16 vCPUs (AMD EPYC, AMD EPYC 9R45, Intel Xeon).", "search of the reaction's routes with the learned potential PET-MAD (281 atoms): 1,386 s on 16 vCPUs (AMD EPYC).", "r²SCAN elastic band in our DFT code (281 atoms): 2,134 s on 16 vCPUs (Intel Xeon 6975P-C).", "HSE06 relaxation in our DFT code (280 atoms): 266 s on 16 vCPUs (AMD EPYC).", "HSE06 single point with a search for lower states in our DFT code (280 atoms): 32 s on one H200.", "HSE06 relaxation of a reaction's end in our DFT code, 3 runs (279 to 281 atoms): 386 to 1,050 s each on 16 vCPUs (AMD EPYC, Intel Xeon).", "HSE06 elastic band in our DFT code (281 atoms): 4,384 s on 32 vCPUs (Intel Xeon).", "HSE06 single point with a search for lower states in our DFT code, 3 runs (281 atoms): 515 to 2,396 s each on 32 vCPUs (AMD EPYC, Intel Xeon).", "HSE06 single point with a search for lower states in our DFT code (279 atoms): 29 s on one H100.", "HISS single point with a search for lower states in our DFT code, 3 runs (281 atoms): 783 to 1,177 s each on 32 vCPUs (AMD EPYC 9755, Intel Xeon).", "HISS single point with a search for lower states in our DFT code (280 atoms): 51 s on one H200.", "HISS single point with a search for lower states in our DFT code (279 atoms): 43 s on one H100.", "RPBE single point with a search for lower states in our DFT code, 5 runs (279 to 281 atoms): 58 to 118 s each on 16 vCPUs (AMD EPYC).", "r²SCAN+rVV10 single point with a search for lower states in our DFT code, 5 runs (279 to 281 atoms): 80 to 288 s each on 16 vCPUs (AMD EPYC, Intel Xeon).", "LC-ωPBE single point with a search for lower states in our DFT code, 3 runs (281 atoms): 1,208 to 2,712 s each on 32 vCPUs (AMD EPYC, AMD EPYC 9755, Intel Xeon).", "LC-ωPBE single point with a search for lower states in our DFT code (280 atoms): 71 s on one H200.", "LC-ωPBE single point with a search for lower states in our DFT code (279 atoms): 67 s on one H100.", "r²SCAN displacements of hydrogen in our DFT code, 3 runs (281 atoms): 401 to 1,794 s each on 16 vCPUs (AMD EPYC, Intel Xeon)."]}